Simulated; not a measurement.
{"formula": "C11H10N2O", "space_group": "Cc", "property": "refractive index and optical absorption", "method": {"name": "r²SCAN+rVV10 by independent particles, moved to HSE06's gap, without excitons, local fields, phonons or spin–orbit coupling", "program": "dft", "known_error": "In our tests on three crystals of molecules or rare-gas atoms the refractive index was 6 to 9% too high, partly because their relaxed cells are denser than the measured ones."}, "notes": ["Local fields, which are strong in a molecule or a molecular ion, would lower the index most along its bonds, and can halve the birefringence, though they hardly changed a carbonate's.", "The onsets rest on HSE06's gap, which is too narrow in such crystals, and leave out excitons, which lower a real edge and so take back much of that error, or reverse it. In our two tests, that gap lay 0.3 and 0.4 eV above the measured edge of absorption.", "Coordinates of k are in the reciprocal axes of the conventional cell.", "The remaining notes are on the crystal's structure and ground state.", "In a crystal of molecules, the gap in r²SCAN+rVV10 was typically 35 to 45% narrower than by G₀W₀ in our tests."], "structure": {"cell": {"a": 17.112, "b": 6.911, "c": 7.195, "beta": 102.97}, "sites": [["C", "4a", 0, 0.0307, 0], ["C", "4a", 0.0325, 0.3699, 0.4836], ["C", "4a", 0.0721, 0.0357, 0.4668], ["C", "4a", 0.0884, 0.2329, 0.4591], ["C", "4a", 0.1425, 0.0758, 0.9399], ["C", "4a", 0.169, 0.2599, 0.4158], ["C", "4a", 0.2392, 0.336, 0.5709], ["C", "4a", 0.3089, 0.215, 0.5412], ["C", "4a", 0.3176, 0.1794, 0.344], ["C", "4a", 0.4437, 0.3941, 0.025], ["C", "4a", 0.4602, 0.1965, 0.0181], ["H", "4a", 0.0459, 0.5228, 0.477], ["H", "4a", 0.1637, 0.3417, 0.2832], ["H", "4a", 0.2287, 0.3093, 0.7132], ["H", "4a", 0.2473, 0.4906, 0.5522], ["H", "4a", 0.28, 0.2561, 0.2258], ["H", "4a", 0.36, 0.1968, 0.6602], ["H", "4a", 0.3748, 0.1326, 0.3196], ["H", "4a", 0.3866, 0.44, 0.0513], ["H", "4a", 0.4148, 0.0949, 0.0393], ["H", "4a", 0.4883, 0.3156, 0.5063], ["O", "4a", 0.1546, 0.2503, 0.9572], ["N", "4a", 0.1933, 0.0591, 0.3886], ["N", "4a", 0.2777, 0.0319, 0.4393]], "relaxed_in": "r²SCAN+rVV10", "starting_structure": "a measured one from the Crystallography Open Database"}, "values": {"refractive_index_at_long_wavelengths": 1.79, "electronic_permittivity": 3.2, "refractive_index_at_589_nm": 1.83, "refractive_index_at_589_nm_by_polarisation": {"at 23° from c": 1.59, "along b": 1.92, "at 10° from a": 1.95}, "birefringence_at_long_wavelengths": 0.316, "birefringence_at_589_nm": 0.358, "abbe_number": 25, "onset_of_direct_absorption_at_1_per_μm_eV": 4.68, "onset_above_band_gap_eV": 0.1, "onset_of_direct_absorption_at_10_per_μm_eV": 4.68, "direct_absorption_at_589_nm_per_μm": 0, "efficiency_of_an_ideal_solar_cell_0.5_μm_thick_by_direct_absorption_percent": 0.0}, "ground_state": {"method": "r²SCAN+rVV10", "program": "dft", "energy_above_hull_meV_per_atom": 262, "magnetic_order": "none"}, "notes_on_the_results": {"notes": ["Every transition is moved up by 0.92 eV, which makes the least direct gap 4.68 eV, as in HSE06. The band gap in HSE06 is 4.58 eV, and without phonons nothing is absorbed between the two.", "The transition across r²SCAN+rVV10's least direct gap, at the zone-boundary point k = (0.5, 0.5, −0.5), is weak: its Kane energy 2|p|²/m is 0.61 eV, as a mean over polarisations. The first transition at that point whose mean Kane energy is 1 eV or more lies 0.45 eV higher. But absorption is strong just above that gap, so the transition across the least direct gap doesn't describe the edge.", "Up to 12 eV, the mean ε₂, smoothed by 0.1 eV, has 6 peaks, of which the lowest in energy and the most prominent are 3.3 at 4.8 eV, 3.2 at 5.3 eV, 4.2 at 5.9 eV and 1.3 at 7.6 eV."]}, "run_times": {"this_property": ["HSE06 single point with band energies (48 atoms, 15 k-points, bands at 6 k-points): 33 s on 16 vCPUs (AMD EPYC).", "r²SCAN+rVV10 single point with independent-particle optics (48 atoms, 48 k-points, 177 bands, k·p interpolation between the k-points): 38 s on 16 vCPUs (AMD EPYC).", "r²SCAN+rVV10 single point with independent-particle optics (48 atoms, 48 k-points, 1 k-point for the optics, 70 empty bands): 26 s on 16 vCPUs (AMD EPYC).", "Together these used 26 vCPU-minutes."]}}